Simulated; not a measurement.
{"formula": "FeRu6Ga5", "space_group": "Cmmm", "property": "magnetic ground state among collinear orders", "method": {"name": "r²SCAN", "program": "dft", "known_error": "On metals of V to Ni other than oxides and halides in our tests, it told rightly whether a magnet has a net moment or is an antiferromagnet in 82 of 96, made strong magnets' net moments 14% too large on average, and gave moments to 13 of 22 that have no magnetic order. Its competing phases and elements may have used any of our builds. Put on one zero, their energies agreed within 0.13 meV per atom in nine of ten, but about one magnetic run in fifty ended in another state."}, "notes": ["The moments are spins alone, and a site's is that within a sphere whose radius is about 0.4 of its atom's shortest bond.", "A label such as Ru1 counts that element's sites, in the structure's order.", "r²SCAN puts the magnetic metals Cr, Fe and Co too low in energy beside many of their compounds, so one that has been made can seem unstable, most of all where that element is among its competing phases.", "Plain r²SCAN's moments in the antiferromagnetic metals that we tested were about right where the measured ones are large, but 1 to 2 μB too high where those are about 2 μB or less. Plain r²SCAN also gives moments, small or large, to many metals that have no magnetic order."], "caution": "Some of these results are doubtful; see the notes after them.", "structure": {"cell": {"a": 4.23, "b": 12.691, "c": 5.977}, "sites": [["Fe", "2a", 0, 0, 0], ["Ru", "4l", 0, 0.5, 0.2503], ["Ru", "8n", 0, 0.1662, 0.2499], ["Ga", "2d", 0, 0, 0.5], ["Ga", "4i", 0, 0.3355, 0], ["Ga", "4j", 0, 0.3337, 0.5]], "relaxed_in": "r²SCAN", "starting_structure": "a calculated one from the Alexandria database"}, "values": {"magnetic_order": "antiferromagnetic", "kind_of_order_is_decided_in_this_method": true, "net_moment_μB_per_formula_unit": 0.0, "site_moments_μB": {"Fe": [3.02, -3.02], "Ru1": [0.17, -0.17], "Ru2": [0.1, -0.1]}, "list_of_orders": [{"order": "the ground state's order (spins opposed in none of the Fe–Fe pairs at 4.23 Å, all at 5.98 Å and none at 6.68 Å)", "energy_meV_per_magnetic_atom": -44}, {"order": "spins opposed in none of the Fe–Fe pairs at 4.23 Å, all at 5.98 Å and all at 6.68 Å", "energy_meV_per_magnetic_atom": -34}, {"order": "spins opposed in all of the Fe–Fe pairs at 4.23 Å, all at 5.98 Å and half at 6.68 Å", "energy_meV_per_magnetic_atom": -31}, {"order": "spins opposed in none of the Fe–Fe pairs at 4.23 Å, none at 5.98 Å and all at 6.68 Å", "energy_meV_per_magnetic_atom": -5.1}, {"order": "parallel spins", "energy_meV_per_magnetic_atom": 0}]}, "ground_state": {"method": "r²SCAN", "program": "dft", "energy_above_hull_meV_per_atom": 1}, "notes_on_the_results": {"notes": ["By their coarse meshes of k-points, the list's energies can be several meV off.", "Spins are parallel out to 4.23 Å, and opposed in all of the Fe–Fe pairs at 5.98 Å and in none at 6.69 Å. The spins form alternating (001) layers, 6.0 Å apart.", "This is the lowest state found from seven collinear starts. The list's distances and energies, per Fe, are from rougher runs with fewer k-points, on the structure relaxed from parallel spins. With the two compared states relaxed and with the full k-points, this state lies 40 meV per Fe below parallel spins. The list leaves out further states, from −0.7 up."]}}